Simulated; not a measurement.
{"formula": "Ca(NH3)(H5BN)2", "space_group": "P2_1/c", "property": "dielectric response", "method": {"name": "r²SCAN perturbation theory for the field, and r²SCAN+rVV10 finite displacements for the vibrations, at 0 K", "program": "dft"}, "notes": ["Harmonic stretches of bonds to H lie several per cent above the real ones.", "Any group that turns in the real crystal, and would add to the static permittivity, is held here in one orientation.", "The indices and the reflectance, at normal incidence, hold well below the gap and above the vibrations, and the polarisability is by Clausius and Mossotti's relation. A single permittivity is a mean over directions, and the single index and the reflectance follow from the mean electronic permittivity. The principal indices are listed lowest first, and the birefringence is their spread.", "Tensors have x along a and y in the plane of a and b, and a Born tensor is that of the atom at its site's listed position, with a row for each direction of the field. An element's sites are numbered in the structure's order.", "The listed frequencies are harmonic, at Γ and transverse, with each degenerate set given once. Stability away from Γ wasn't calculated.", "The remaining notes are on the crystal's structure and ground state.", "The gap in r²SCAN+rVV10 is typically 20 to 30% too narrow, by our tests."], "caution": "Some of these results are doubtful; see the notes after them.", "values": {"static_permittivity": 5.59, "electronic_permittivity": 2.63, "ionic_permittivity": 2.96, "refractive_index": 1.62, "principal_refractive_indices": [1.613, 1.618, 1.634], "birefringence": 0.021, "reflectance_below_the_gap": 0.056, "electronic_polarisability_Å3_per_formula_unit": 13.1, "static_permittivity_tensor": [[4.72, 0, -0.13], [0, 6.06, 0], [-0.13, 0, 5.99]], "electronic_permittivity_tensor": [[2.64, 0, 0.03], [0, 2.6, 0], [0.03, 0, 2.65]], "born_charges_e": [{"site": "Ca", "mean": 2.17, "tensor": [[2.1, 0.07, 0.05], [0.04, 2.16, 0.14], [-0.03, 0.16, 2.25]]}, {"site": "B1", "mean": 0.66, "tensor": [[0.54, -0.13, 0.08], [-0.06, 0.71, -0.24], [-0.02, -0.3, 0.74]]}, {"site": "B2", "mean": 0.67, "tensor": [[0.89, -0.07, -0.19], [-0.03, 0.52, 0.02], [-0.23, 0.05, 0.61]]}, {"site": "N1", "mean": -1.05, "tensor": [[-1.07, 0.22, -0.19], [0.2, -1.04, 0.36], [-0.17, 0.37, -1.05]]}, {"site": "N2", "mean": -0.83, "tensor": [[-0.79, -0.03, 0.02], [-0.02, -0.88, -0.12], [-0.04, -0.12, -0.81]]}, {"site": "N3", "mean": -1.03, "tensor": [[-1.16, 0, 0.26], [0, -0.63, 0.1], [0.19, 0.15, -1.31]]}, {"site": "H1", "mean": -0.39, "tensor": [[-0.19, 0.04, -0.06], [0.07, -0.63, 0.15], [-0.06, 0.03, -0.33]]}, {"site": "H2", "mean": 0.26, "tensor": [[0.26, 0.01, 0.07], [0, 0.22, 0.06], [0.14, 0.04, 0.3]]}, {"site": "H3", "mean": 0.26, "tensor": [[0.36, -0.01, 0.01], [0.06, 0.24, -0.06], [0.01, -0.04, 0.18]]}, {"site": "H4", "mean": -0.41, "tensor": [[-0.4, 0.11, 0.16], [0.1, -0.33, 0.02], [0.22, -0.03, -0.51]]}, {"site": "H5", "mean": -0.45, "tensor": [[-0.65, 0.18, -0.15], [0.13, -0.26, 0.08], [-0.03, 0.02, -0.44]]}, {"site": "H6", "mean": 0.32, "tensor": [[0.42, 0.06, -0.12], [0.02, 0.25, 0], [-0.11, -0.07, 0.27]]}, {"site": "H7", "mean": -0.45, "tensor": [[-0.65, 0.1, -0.12], [0.14, -0.37, 0.15], [-0.16, 0.14, -0.34]]}, {"site": "H8", "mean": 0.29, "tensor": [[0.24, -0.01, 0.03], [-0.06, 0.28, -0.07], [0.04, -0.01, 0.34]]}, {"site": "H9", "mean": -0.37, "tensor": [[-0.23, 0.01, 0.03], [-0.02, -0.62, -0.12], [0.03, -0.15, -0.25]]}, {"site": "H10", "mean": 0.3, "tensor": [[0.33, -0.03, 0.08], [0.02, 0.24, 0.08], [0.12, 0.06, 0.33]]}, {"site": "H11", "mean": 0.23, "tensor": [[0.17, 0, 0], [-0.01, 0.21, -0.05], [0.06, 0.01, 0.31]]}, {"site": "H12", "mean": -0.43, "tensor": [[-0.36, 0.06, 0.04], [-0.03, -0.38, -0.2], [-0.03, -0.25, -0.56]]}, {"site": "H13", "mean": 0.26, "tensor": [[0.18, -0.05, 0], [-0.03, 0.31, 0.05], [0.08, 0.03, 0.28]]}], "infrared_active_frequencies_cm-1": [72, 82, 95, 98, 107, 113, 123, 129, 139, 150, 154, 173, 174, 179, 190, 192, 196, 213, 229, 234, 238, 243, 247, 265, 275, 281, 289, 290, 294, 321, 323, 343, 344, 361, 369, 419, 424, 469, 470, 483, 503, 518, 526, 812, 815, 826, 835, 839, 845, 871, 878, 925, 926, 977, 978, 1042, 1044, 1049, 1050, 1124, 1126, 1152, 1158, 1171, 1189, 1190, 1206, 1209, 1217, 1222, 1247, 1249, 1286, 1290, 1297, 1303, 1595, 1596, 1606, 1608, 1646, 1646, 1651, 1651, 2154, 2155, 2199, 2200, 2257, 2260, 2273, 2275, 2333, 2343, 2392, 2400, 3407, 3408, 3466, 3467, 3469, 3469, 3502, 3503, 3516, 3517, 3537, 3538, 3543, 3544], "permittivity_that_each_adds": [0.19, 0.26, 0.09, 0.08, 0.0, 0.02, 0.07, 0.11, 0.3, 0.18, 0.09, 0.03, 0.14, 0.07, 0.0, 0.21, 0.21, 0.03, 0.0, 0.01, 0.02, 0.0, 0.11, 0.03, 0.04, 0.0, 0.02, 0.04, 0.11, 0.0, 0.01, 0.0, 0.0, 0.02, 0.0, 0.05, 0.01, 0.03, 0.02, 0.04, 0.0, 0.04, 0.01, 0.03, 0.0, 0.0, 0.01, 0.03, 0.01, 0.01, 0.0, 0.0, 0.0, 0.0, 0.0, 0.02, 0.0, 0.0, 0.01, 0.0, 0.0, 0.0, 0.0, 0.0, 0.0, 0.0, 0.0, 0.01, 0.0, 0.01, 0.0, 0.0, 0.01, 0.0, 0.01, 0.01, 0.0, 0.01, 0.0, 0.0, 0.0, 0.0, 0.0, 0.0, 0.01, 0.0, 0.01, 0.0, 0.01, 0.0, 0.0, 0.01, 0.01, 0.0, 0.01, 0.0, 0.0, 0.0, 0.0, 0.0, 0.0, 0.0, 0.0, 0.0, 0.0, 0.0, 0.0, 0.0, 0.0, 0.0], "other_optical_frequencies_cm-1": [52, 68, 73, 80, 83, 85, 94, 112, 121, 128, 134, 138, 148, 158, 170, 173, 177, 182, 195, 196, 213, 220, 234, 236, 251, 251, 252, 258, 273, 288, 295, 298, 323, 327, 345, 348, 374, 375, 421, 433, 477, 479, 490, 501, 512, 513, 829, 833, 835, 840, 855, 864, 874, 875, 926, 932, 975, 978, 1044, 1046, 1049, 1054, 1124, 1135, 1156, 1158, 1163, 1164, 1167, 1188, 1191, 1205, 1210, 1219, 1224, 1247, 1249, 1288, 1291, 1298, 1308, 1596, 1602, 1607, 1608, 1643, 1643, 1653, 1655, 2153, 2160, 2196, 2210, 2253, 2267, 2269, 2292, 2329, 2336, 2392, 2397, 3406, 3407, 3466, 3466, 3466, 3468, 3501, 3503, 3515, 3517, 3537, 3538, 3543, 3544], "highest_polar_longitudinal_frequency_cm-1": 3544}, "structure": {"cell": {"a": 10.09, "b": 7.017, "c": 9.876, "beta": 117.35}, "sites": [["Ca", "4e", 0.2076, 0.2217, 0.4002], ["B", "4e", 0.1057, 0.5871, 0.735], ["B", "4e", 0.3483, 0.0973, 0.7325], ["N", "4e", 0.0377, 0.7426, 0.6148], ["N", "4e", 0.2823, 0.5412, 0.5155], ["N", "4e", 0.4209, 0.1115, 0.6244], ["H", "4e", 0.0465, 0.0664, 0.1797], ["H", "4e", 0.0309, 0.7037, 0.5128], ["H", "4e", 0.0971, 0.6341, 0.1439], ["H", "4e", 0.0831, 0.6141, 0.8467], ["H", "4e", 0.2147, 0.152, 0.6669], ["H", "4e", 0.2664, 0.5622, 0.6091], ["H", "4e", 0.2433, 0.5626, 0.7893], ["H", "4e", 0.2312, 0.6523, 0.444], ["H", "4e", 0.3476, 0.5662, 0.2743], ["H", "4e", 0.3934, 0.5601, 0.5511], ["H", "4e", 0.4702, 0.5123, 0.1195], ["H", "4e", 0.4112, 0.2012, 0.846], ["H", "4e", 0.4981, 0.7125, 0.8432]], "relaxed_in": "r²SCAN+rVV10", "starting_structure": "a measured one from the Crystallography Open Database"}, "ground_state": {"method": "r²SCAN+rVV10", "program": "dft", "energy_above_hull_meV_per_atom": 22, "magnetic_order": "none"}, "notes_on_the_results": {"notes": ["Light that passes straight through the layers has indices of 1.613 and 1.620, which differ by 0.007.", "For a field straight across the layers the static permittivity is 4.88. Of the 2.96 that the ions add to the mean permittivity, 0.30 comes from the vibration at 139 cm⁻¹ (kinetic energy 45% N, 23% Ca, 19% H and 14% B) and 0.26 from that at 82 cm⁻¹ (47% Ca, 34% N and 12% H). The lowest vibration that adds 0.1 or more is at 72 cm⁻¹ (42% N, 39% Ca and 15% H), and adds 0.19. The polar vibrations' mean frequency, weighted by what each adds and taken over inverse squares, is 135 cm⁻¹.", "The lowest optical vibration's kinetic energy is 37% N, 37% Ca, 14% B and 13% H, and the highest one's 92% H.", "The lowest vibration at Γ, at 52 cm⁻¹, is too near zero to tell whether the crystal would distort.", "The structure's symmetry forbids piezoelectricity.", "The remaining notes are on the crystal's structure and ground state.", "Its volume ends 9% smaller than in the measured structure from which it began. The calculation leaves out thermal and zero-point expansion."], "on_the_method": {"known_error": "In our tests against measurements, in r²SCAN, electronic permittivities of main-group and closed-shell compounds were typically 4% too high (65 crystals), and static ones under 20 were 4% off (85, mostly measured at room temperature), but no tested crystal was molecular or hydrogen-bonded."}}, "run_times": {"this_property": ["r²SCAN+rVV10 finite-difference Γ-point phonons with their ground state (76 atoms, 16 k-points): 6.5 min on 16 vCPUs (AMD EPYC).", "r²SCAN DFPT permittivity and Born charges with their ground state (76 atoms, 16 k-points, further k-points of its own for the field's response): 23 s on 16 vCPUs (Intel Xeon).", "Together these used 1.8 vCPU-hours."]}}